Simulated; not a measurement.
{"formula": "MoPt2", "space_group": "Immm", "property": "phonon-limited electrical resistivity", "method": {"name": "Harmonic phonons and their coupling to the electrons by linear response in PBEsol, with spin–orbit coupling, and then the Boltzmann equation, whose result our own script scales to the converged plasma energy", "program": "dft", "known_error": "In our tests on 16 heavy metals it gave 0.6 to 1.3 times the measured resistivities, and typically 0.85 times."}, "notes": ["The mesh of phonons stands for a supercell 12 Å wide. The electrons' smearing of 0.4 eV, with which the phonons were calculated, can hide a weak charge-density wave. For the sums over the Fermi surface, the phonons and their coupling were interpolated onto a much denser mesh.", "The resistivity that is given without an axis is the inverse of the conductivity's mean over directions, the mean free path is a mean too, and the plasma energy a root mean square.", "In our tests on 19 superconductors, which were without spin–orbit coupling, λ in PBEsol missed the value inferred from experiment by a factor of 1.4 on average.", "It's in PBEsol since the DFT code's linear response in r²SCAN doesn't take spin–orbit coupling."], "caution": "Some of these results are doubtful; see the notes after them.", "values": {"resistivity_300K_microohm_cm": 17, "resistivity_by_axis_300K_microohm_cm": {"a": 10, "b": 20, "c": 32}, "resistivity_rise_300K_percent_per_K": 0.36, "resistivity_77K_microohm_cm": 2.6, "resistivity_of_8nm_wire_along_best_of_three_axes_300K_microohm_cm": 14, "current_weighted_mean_free_path_300K_nm": 6.2, "drude_lifetime_300K_fs": 9.3, "electronic_thermal_conductivity_by_wiedemann_franz_300K_W_per_m_K": 44, "plasma_energy_eV": 5.6, "plasma_energy_by_axis_eV": {"a": 7.5, "b": 4.7, "c": 4.0}, "root_mean_square_fermi_speed_1e6_m_per_s": 0.54, "states_of_both_spins_at_fermi_level_per_eV_per_atom": 0.62, "electron_phonon_coupling_lambda": 0.44, "transport_electron_phonon_coupling": 0.55, "phonon_energy_below_which_half_of_the_transport_coupling_lies_meV": 17, "phonon_energy_below_which_half_of_the_resistivity_at_77K_lies_meV": 14}, "structure": {"cell": {"a": 2.761, "b": 3.952, "c": 8.308}, "sites": [["Mo", "2a", 0, 0, 0], ["Pt", "4i", 0, 0, 0.3367]], "relaxed_in": "r²SCAN", "starting_structure": "a calculated one from the Materials Project"}, "ground_state": {"method": "r²SCAN", "program": "dft", "energy_above_hull_meV_per_atom": 0, "magnetic_order": "none"}, "notes_on_the_results": {"notes": ["A separate calculation in r²SCAN, without spin–orbit coupling, found an imaginary harmonic phonon, of 12.7i meV. So the crystal may distort, or its softest phonons may depend much on the method or the meshes, and these values may be well off.", "The values aren't for the structure given, but for the one to which it relaxes again in PBEsol without spin–orbit coupling, where its volume is 1.6% smaller.", "In μΩ cm, the resistivity is 1207 times the transport coupling, λ_tr, over the square of the plasma energy in eV, times 0.96 for how fully 300 K excites the phonons, and times 0.82 for the rest: the current favours the states that scatter least, and the bands change within kT of the Fermi level. The rise with temperature and the value at 77 K are by Ziman's formula, which at 77 K lay 10 to 80% above the full Boltzmann equation in our tests.", "The wire is a square one along a, the best of three directions at right angles, whose walls scatter every electron diffusely. Wires in other directions may differ: in our two tests on cubic metals, they gave up to 7% more in NiAl, and about twice as much in ReO₃.", "The mean free path isn't scaled to the converged plasma energy, and its convergence with the mesh for the Fermi surface wasn't checked. With an eighth of the points on the mesh for the Fermi surface, the resistivity comes out within 1%, and the wire's differs by 1%. The full mesh's density of states is within 3% of the converged one. The phonons' own mesh wasn't refined. At q = (0, 0.5, 0.5) and q = (0.5, 0.5, 0) in the reciprocal axes of the cell that is given, where a distortion would double the primitive cell, the phonons are merely interpolated, so an instability there could be missed."]}, "run_times": {"this_property": ["PBEsol single point (3 atoms, 192 k-points): 5 s on 4 vCPUs (AMD EPYC).", "PBEsol relaxation (3 atoms, 960 k-points, 6 steps): 11 s on 4 vCPUs (AMD EPYC).", "PBEsol relaxation (3 atoms, 4,608 k-points, 4 steps): 13 s on 16 vCPUs (AMD EPYC).", "PBEsol+SOC DFPT electron–phonon coupling with its ground state, Boltzmann resistivity and Eliashberg equations (3 atoms, 972 k-points, 36-point q-mesh, 18,432-point fine k- and q-mesh): 91 min on 60 vCPUs (Intel Xeon).", "Together these used 91 vCPU-hours."]}}